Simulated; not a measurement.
{"formula": "Sc5Ru4Sn", "space_group": "P4/mmm", "property": "Bader charges", "method": {"name": "r²SCAN, with Bader's analysis of the density", "program": "our DFT code", "known_error": "In our tests on over 100 crystals, our DFT code's and VASP's mean charges of an element differed by 0.01 e in the median, and by about 0.3 e at most, in perchlorates, where our DFT code's match a calculation with all the electrons."}, "notes": ["Sites are numbered by element in the order of the structure's list, and are given only where an element's atoms differ by 0.05 e or more.", "A Bader charge is not an oxidation state: in a salt it's usually smaller, and in an alloy it also counts how the atoms share the space.", "Our own script averages the atoms' charges, and gives any maximum of the density on a bond between two like atoms of a non-metal or metalloid to those atoms.", "Electrons between the atoms, as in an electride, count as an atom's unless the density has a maximum there.", "The values leave out spin–orbit coupling."], "values": {"mean_charges_e": {"Sc": 1.47, "Ru": -1.58, "Sn": -1.02}, "charges_of_unlike_sites_e": {"Sc1": 1.51, "Sc2": 1.5, "Sc3": 1.43, "Ru1": -1.52, "Ru2": -1.65}, "mean_basin_volumes_Å3": {"Sc": 10.5, "Ru": 23.5, "Sn": 28.7}}, "structure": {"cell": {"a": 3.252, "c": 16.542}, "sites": [["Sc", "1a", 0, 0, 0], ["Sc", "2g", 0, 0, 0.1891], ["Sc", "2g", 0, 0, 0.3748], ["Ru", "2h", 0.5, 0.5, 0.0967], ["Ru", "2h", 0.5, 0.5, 0.2902], ["Sn", "1d", 0.5, 0.5, 0.5]], "relaxed_in": "r²SCAN", "starting_structure": "a calculated one from the Open Quantum Materials Database"}, "ground_state": {"method": "r²SCAN", "program": "our DFT code", "energy_above_hull_meV_per_atom": 16, "magnetic_order": "none"}, "run_times": {"this_property": ["Our DFT code, r²SCAN single point with Bader charges (10 atoms, 484 k-points): 22 s on 4 vCPUs (AMD EPYC)."]}}